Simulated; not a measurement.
{"pair": "Ga–Ir", "atomic_numbers": [31, 77], "series": ["Short-range repulsion between Ga and another atom", "Short-range repulsion between Ir and another atom"], "about": "The energy of two neutral atoms as they're pushed together, over that of the separate atoms in the same method. It sets how an ion scatters and slows in plasma etching, sputtering and implantation. Each value is that of the lowest electronic state found with the nuclei at rest. A real collision can be too fast to stay in that state, and can eject electrons, and in a solid the neighbours change the last few eV.", "method": "All-electron calculations in PySCF, spin-unrestricted, with scalar relativity (spin-free X2C), Gaussian nuclei, density fitting and no spin–orbit coupling. The basis is Dyall's uncontracted all-electron triple-zeta one, to which we added even-tempered diffuse functions, and d and f functions in its gaps. It has no counterpoise correction. Of the functionals, r²SCAN is the main one, and only ωB97M-V has a term for dispersion.", "search": "At each distance r²SCAN searched the spins and the numbers of filled σ, π, δ and φ orbitals, in the like double-zeta basis, with real orbitals and the symmetry C2v. It moved one electron at a time, tried the neighbouring distances' configurations and orbitals, and tried opposite spins on the two atoms. The other methods ranked up to twelve of its configurations within 2 eV of its lowest, in that basis. Its own lowest few and each of theirs were then run in the triple-zeta basis, where each method gives its lowest. They all start from r²SCAN's orbitals, so they can miss a state that it puts higher or lacks, as where Hartree–Fock would part the two spins further, or slide into another of the same symmetry. No solution's stability was tested, so one may be a saddle point, and too high. For each free atom, up to eight within 2 eV were run in every method. A d-block atom was also run from every high-spin filling of its s and d orbitals, and of their hybrids. Under about 100 eV, Hartree–Fock then made a like search of its own for the pair, and gives the lower of its two results. MP2 and CCSD(T) weren't run on that search's states.", "correlated_methods": "CCSD(T) is unrestricted MP2 in the triple-zeta basis, plus the difference between CCSD(T) and MP2 in the double-zeta one, without its highest empty orbitals. For the pair it's the lowest over the configurations that are lowest in r²SCAN, ωB97M-V or MP2. A run with an amplitude over 0.6 has broken down, and isn't counted, for the pair or for an atom. CCSD(T) also needs the same Hartree–Fock determinant in both bases. So under 100 eV it isn't given where a jump in the difference between their MP2 correlation energies suggests otherwise, as at about 0.2% of points. MP2 and CCSD(T) correlate the outer 22 of the 108 electrons, and are given only at distances where a gap still lies between those and the rest. In MP2 tests of four heavy pairs that freeze shallow shells, that raised the repulsion by up to 4% at 20 to 110 eV, and by up to 16% at a few eV.", "formulas": "ZBL, Kr–C and Molière aren't calculations of this pair. They're the general screened Coulomb formulas that simulators of sputtering and implantation use, with the last two on Firsov's screening length, as in SDTrimSP's manual (Mutzke et al., report IPP 2019-02).", "numerical_checks": "A sample of 89 pairs was searched again, about twice as widely. Atoms with open d shells are the hardest to search, and there is one such atom in 39 of those pairs, and two in 14. Of the sample's 1845 distances, the second search was over 0.05 eV lower at 5 (at worst by 0.08 eV, for Mg–La at 2.2 Å, or 4% of its energy of 2.11 eV), and the first at 4 (at worst by 0.12 eV, for Br–Zr at 2 Å, or 7.1% of its energy of -1.67 eV). At 24 test geometries of 12 pairs, a much finer grid, exact integrals on the same density, and dropping fewer nearly dependent functions each moved r²SCAN's repulsion by at most 0.004 eV, and at most 0.7%.", "lab_check": "This sort of pair hasn't been checked against measurements, which we have only for pairs of noble gases. Pairs of noble gases missed our check against 26 curves of 14 pairs, which were fitted to the scattering of fast beams between 1954 and 1974, and mostly come from one review (Leonas, Sov. Phys. Usp. 15, 266 (1973)). At the middles of those curves, from 0.4 to 78 eV, r²SCAN's closest approach is off by a mean 5.4% (the mark was 5%, the signed mean is +3.7% and the worst 13%), CCSD(T)'s by 5.4% and the ZBL formula's by 9.7%. In its changes between pairs, of a mean 0.61 Å, r²SCAN is off by 21% (the mark was a third), with the right sign in 219 of the 222 over 0.1 Å.", "doubts": ["All the methods lack spin–orbit coupling, which is strong in Ir. In rough tests of six pairs with W, Pt, Pb or Bi (smeared r²SCAN without spin, in the double-zeta basis), it raised the repulsion by 8 to 48% at 2 to 5 eV, and moved it by up to 5% near 35 eV, and by at most 0.6% over 200 eV. So the last few eV are probably too low, and the free atom's spin needn't be the real one's.", "Some of these results are doubtful; see the notes after them."], "free_atoms_in_r²SCAN": {"Ga": {"spin": 1, "highest_filled_level_eV": -3.18}, "Ir": {"spin": 3, "highest_filled_level_eV": -5.71}}, "energies_eV": [{"distance_Å": 0.35, "r²SCAN": 8264.8, "LDA": 8246.9, "PBE0": 8259.7, "ωB97M-V": 8264.0, "Hartree–Fock": 8264.7, "ZBL": 9149.9, "Kr–C": 8316.3, "Molière": 9426.1}, {"distance_Å": 0.4, "r²SCAN": 5623.2, "LDA": 5609.1, "PBE0": 5619.8, "ωB97M-V": 5623.3, "Hartree–Fock": 5624.0, "ZBL": 6309.8, "Kr–C": 5687.4, "Molière": 6742.2}, {"distance_Å": 0.45, "r²SCAN": 3958.8, "LDA": 3947.1, "PBE0": 3956.4, "ωB97M-V": 3959.5, "Hartree–Fock": 3960.9, "ZBL": 4474.1, "Kr–C": 3994.3, "Molière": 4925.4}, {"distance_Å": 0.5, "r²SCAN": 2843.7, "LDA": 2833.6, "PBE0": 2842.1, "ωB97M-V": 2844.6, "Hartree–Fock": 2847.8, "ZBL": 3244.9, "Kr–C": 2867.6, "Molière": 3654.4}, {"distance_Å": 0.6, "r²SCAN": 1488.7, "LDA": 1481.8, "PBE0": 1488.0, "ωB97M-V": 1489.7, "Hartree–Fock": 1491.3, "ZBL": 1798.9, "Kr–C": 1557.6, "Molière": 2079.1}, {"distance_Å": 0.7, "r²SCAN": 814.6, "LDA": 809.5, "PBE0": 814.3, "ωB97M-V": 815.5, "Hartree–Fock": 816.6, "ZBL": 1051.2, "Kr–C": 892.2, "Molière": 1219.7}, {"distance_Å": 0.8, "r²SCAN": 472.4, "LDA": 468.2, "PBE0": 472.5, "ωB97M-V": 473.3, "Hartree–Fock": 475.3, "ZBL": 638.8, "Kr–C": 531.0, "Molière": 731.0}, {"distance_Å": 0.9, "r²SCAN": 285.6, "LDA": 281.9, "PBE0": 285.9, "ωB97M-V": 286.5, "Hartree–Fock": 289.6, "MP2": 287.4, "CCSD(T)": 288.2, "ZBL": 400.5, "Kr–C": 325.0, "Molière": 445.2}, {"distance_Å": 1.0, "r²SCAN": 176.3, "LDA": 172.9, "PBE0": 176.8, "ωB97M-V": 177.2, "Hartree–Fock": 181.1, "MP2": 177.4, "CCSD(T)": 178.4, "ZBL": 257.6, "Kr–C": 203.0, "Molière": 274.6}, {"distance_Å": 1.1, "r²SCAN": 109.9, "LDA": 106.8, "PBE0": 110.4, "ωB97M-V": 110.9, "Hartree–Fock": 115.0, "MP2": 110.4, "CCSD(T)": 111.5, "ZBL": 169.5, "Kr–C": 128.8, "Molière": 171.0}, {"distance_Å": 1.2, "r²SCAN": 68.6, "LDA": 65.86, "PBE0": 69.28, "ωB97M-V": 69.7, "Hartree–Fock": 73.93, "MP2": 68.84, "CCSD(T)": 69.87, "ZBL": 113.9, "Kr–C": 82.65, "Molière": 107.4}, {"distance_Å": 1.3, "r²SCAN": 42.51, "LDA": 40.03, "PBE0": 43.14, "ωB97M-V": 43.54, "Hartree–Fock": 47.22, "MP2": 41.94, "CCSD(T)": 43.35, "ZBL": 77.87, "Kr–C": 53.54, "Molière": 67.95}, {"distance_Å": 1.4, "r²SCAN": 25.78, "LDA": 23.51, "PBE0": 26.25, "ωB97M-V": 26.52, "Hartree–Fock": 30.24, "MP2": 25.03, "CCSD(T)": 26.3, "ZBL": 54.16, "Kr–C": 34.93, "Molière": 43.23}, {"distance_Å": 1.5, "r²SCAN": 15.01, "LDA": 12.89, "PBE0": 15.35, "ωB97M-V": 15.53, "Hartree–Fock": 19.13, "MP2": 14.08, "CCSD(T)": 15.32, "ZBL": 38.25, "Kr–C": 22.93, "Molière": 27.65}, {"distance_Å": 1.6, "r²SCAN": 7.933, "LDA": 6.067, "PBE0": 8.364, "ωB97M-V": 8.509, "Hartree–Fock": 11.57, "MP2": 7.083, "CCSD(T)": 8.274, "ZBL": 27.39, "Kr–C": 15.13, "Molière": 17.76}, {"distance_Å": 1.8, "r²SCAN": 0.281, "LDA": -1.1, "PBE0": 0.655, "ωB97M-V": 0.964, "Hartree–Fock": 3.677, "MP2": -0.074, "CCSD(T)": 0.76, "ZBL": 14.55, "Kr–C": 6.668, "Molière": 7.413}, {"distance_Å": 2.0, "r²SCAN": -2.512, "LDA": -3.767, "PBE0": -2.193, "ωB97M-V": -1.896, "Hartree–Fock": 0.719, "MP2": -2.784, "CCSD(T)": -2.107, "ZBL": 8.04, "Kr–C": 2.977, "Molière": 3.133}, {"distance_Å": 2.2, "r²SCAN": -3.313, "LDA": -4.405, "PBE0": -2.986, "ωB97M-V": -2.645, "Hartree–Fock": -0.515, "MP2": -2.804, "CCSD(T)": -2.807, "ZBL": 4.577, "Kr–C": 1.343, "Molière": 1.337}], "closest_approach": {"about": "The turning point of a head-on collision with that energy in the centre-of-mass frame, by interpolating each method's energies.", "values": [{"energy_eV": 1, "distance_Å": {"r²SCAN": 1.769, "LDA": 1.719, "PBE0": 1.785, "ωB97M-V": 1.798, "Hartree–Fock": 1.972, "MP2": 1.754, "CCSD(T)": 1.789, "ZBL": 2.778, "Kr–C": 2.275, "Molière": 2.269}, "formulas'_errors_in_%_of_r²SCAN's_distance": {"ZBL": 57.0, "Kr–C": 28.6, "Molière": 28.2}, "of_the_methods_but_Hartree–Fock": {"spread_in_%_of_r²SCAN's_distance": 4.5, "against_ZBL": "all stop the atoms closer together"}}, {"energy_eV": 3, "distance_Å": {"r²SCAN": 1.705, "LDA": 1.664, "PBE0": 1.716, "ωB97M-V": 1.724, "Hartree–Fock": 1.832, "MP2": 1.69, "CCSD(T)": 1.718, "ZBL": 2.356, "Kr–C": 1.998, "Molière": 2.01}, "formulas'_errors_in_%_of_r²SCAN's_distance": {"ZBL": 38.2, "Kr–C": 17.2, "Molière": 17.9}, "of_the_methods_but_Hartree–Fock": {"spread_in_%_of_r²SCAN's_distance": 3.5, "against_ZBL": "all stop the atoms closer together"}}, {"energy_eV": 10, "distance_Å": {"r²SCAN": 1.566, "LDA": 1.537, "PBE0": 1.573, "ωB97M-V": 1.575, "Hartree–Fock": 1.627, "MP2": 1.553, "CCSD(T)": 1.571, "ZBL": 1.925, "Kr–C": 1.701, "Molière": 1.731}, "formulas'_errors_in_%_of_r²SCAN's_distance": {"ZBL": 22.9, "Kr–C": 8.6, "Molière": 10.5}, "of_the_methods_but_Hartree–Fock": {"spread_in_%_of_r²SCAN's_distance": 2.4, "against_ZBL": "all stop the atoms closer together"}}, {"energy_eV": 30, "distance_Å": {"r²SCAN": 1.37, "LDA": 1.355, "PBE0": 1.374, "ωB97M-V": 1.376, "Hartree–Fock": 1.402, "MP2": 1.366, "CCSD(T)": 1.374, "ZBL": 1.572, "Kr–C": 1.436, "Molière": 1.482}, "formulas'_errors_in_%_of_r²SCAN's_distance": {"ZBL": 14.7, "Kr–C": 4.8, "Molière": 8.1}, "of_the_methods_but_Hartree–Fock": {"spread_in_%_of_r²SCAN's_distance": 1.5, "against_ZBL": "all stop the atoms closer together"}}, {"energy_eV": 100, "distance_Å": {"r²SCAN": 1.12, "LDA": 1.114, "PBE0": 1.121, "ωB97M-V": 1.122, "Hartree–Fock": 1.132, "MP2": 1.121, "CCSD(T)": 1.123, "ZBL": 1.234, "Kr–C": 1.157, "Molière": 1.216}, "formulas'_errors_in_%_of_r²SCAN's_distance": {"ZBL": 10.1, "Kr–C": 3.3, "Molière": 8.5}, "of_the_methods_but_Hartree–Fock": {"spread_in_%_of_r²SCAN's_distance": 0.9, "against_ZBL": "all stop the atoms closer together"}}, {"energy_eV": 300, "distance_Å": {"r²SCAN": 0.89, "LDA": 0.887, "PBE0": 0.89, "ωB97M-V": 0.891, "Hartree–Fock": 0.893, "ZBL": 0.965, "Kr–C": 0.917, "Molière": 0.981}, "formulas'_errors_in_%_of_r²SCAN's_distance": {"ZBL": 8.4, "Kr–C": 3.0, "Molière": 10.3}, "of_the_methods_but_Hartree–Fock": {"spread_in_%_of_r²SCAN's_distance": 0.4, "against_ZBL": "all stop the atoms closer together"}}, {"energy_eV": 1000, "distance_Å": {"r²SCAN": 0.665, "LDA": 0.664, "PBE0": 0.665, "ωB97M-V": 0.665, "Hartree–Fock": 0.665, "ZBL": 0.71, "Kr–C": 0.679, "Molière": 0.738}, "formulas'_errors_in_%_of_r²SCAN's_distance": {"ZBL": 6.7, "Kr–C": 2.1, "Molière": 11.0}, "of_the_methods_but_Hartree–Fock": {"spread_in_%_of_r²SCAN's_distance": 0.2, "against_ZBL": "all stop the atoms closer together"}}, {"energy_eV": 3000, "distance_Å": {"r²SCAN": 0.4919, "LDA": 0.4914, "PBE0": 0.4918, "ωB97M-V": 0.4919, "Hartree–Fock": 0.4921, "ZBL": 0.513, "Kr–C": 0.493, "Molière": 0.534}, "formulas'_errors_in_%_of_r²SCAN's_distance": {"ZBL": 4.2, "Kr–C": 0.2, "Molière": 8.6}, "of_the_methods_but_Hartree–Fock": {"spread_in_%_of_r²SCAN's_distance": 0.1, "against_ZBL": "all stop the atoms closer together"}}]}, "momentum_transfer_cross_section": {"about": "The classical scattering integral of 1 − cos θ over the impact area, at that energy in the centre-of-mass frame, by our own quadrature. A calculated curve counts only where it's positive, so the pair's attraction is left out. The nuclear stopping is the energy that the moving atom loses to one at rest, integrated over the impact area, and so is that area times half its loss in a head-on collision. It's for the elements' mean masses, and leaves out electronic stopping.", "values": [{"energy_eV": 100, "area_Å²": {"r²SCAN": 4.52, "LDA": 4.46, "PBE0": 4.53, "ωB97M-V": 4.54, "Hartree–Fock": 4.63, "MP2": 4.52, "CCSD(T)": 4.54, "ZBL": 5.52, "Kr–C": 4.79, "Molière": 5.22}, "formulas'_errors_in_%_of_r²SCAN's_area": {"ZBL": 22.1, "Kr–C": 6.0, "Molière": 15.5}, "nuclear_stopping": {"Ga on Ir": {"energy_in_the_laboratory_eV": 136, "eV_Å²": {"r²SCAN": 241.0, "ZBL": 294.0}}, "Ir on Ga": {"energy_in_the_laboratory_eV": 376, "eV_Å²": {"r²SCAN": 663.0, "ZBL": 810.0}}}}, {"energy_eV": 300, "area_Å²": {"r²SCAN": 2.93, "LDA": 2.91, "PBE0": 2.93, "ωB97M-V": 2.94, "Hartree–Fock": 2.96, "ZBL": 3.44, "Kr–C": 3.09, "Molière": 3.49}, "formulas'_errors_in_%_of_r²SCAN's_area": {"ZBL": 17.5, "Kr–C": 5.5, "Molière": 19.2}, "nuclear_stopping": {"Ga on Ir": {"energy_in_the_laboratory_eV": 409, "eV_Å²": {"r²SCAN": 468.0, "ZBL": 550.0}}, "Ir on Ga": {"energy_in_the_laboratory_eV": 1127, "eV_Å²": {"r²SCAN": 1290.0, "ZBL": 1520.0}}}}, {"energy_eV": 1000, "area_Å²": {"r²SCAN": 1.67, "LDA": 1.67, "PBE0": 1.67, "ωB97M-V": 1.67, "Hartree–Fock": 1.67, "ZBL": 1.92, "Kr–C": 1.76, "Molière": 2.06}, "formulas'_errors_in_%_of_r²SCAN's_area": {"ZBL": 15.1, "Kr–C": 5.2, "Molière": 23.3}, "nuclear_stopping": {"Ga on Ir": {"energy_in_the_laboratory_eV": 1363, "eV_Å²": {"r²SCAN": 890.0, "ZBL": 1020.0}}, "Ir on Ga": {"energy_in_the_laboratory_eV": 3757, "eV_Å²": {"r²SCAN": 2450.0, "ZBL": 2830.0}}}}, {"energy_eV": 3000, "area_Å²": {"r²SCAN": 0.944, "LDA": 0.942, "PBE0": 0.944, "ωB97M-V": 0.944, "Hartree–Fock": 0.944, "ZBL": 1.04, "Kr–C": 0.963, "Molière": 1.14}, "formulas'_errors_in_%_of_r²SCAN's_area": {"ZBL": 10.6, "Kr–C": 1.9, "Molière": 20.9}, "nuclear_stopping": {"Ga on Ir": {"energy_in_the_laboratory_eV": 4088, "eV_Å²": {"r²SCAN": 1510.0, "ZBL": 1670.0}}, "Ir on Ga": {"energy_in_the_laboratory_eV": 11271, "eV_Å²": {"r²SCAN": 4160.0, "ZBL": 4600.0}}}}]}, "electronic_states": {"about": "In r²SCAN. The screening is the energy as a share of the bare nuclei's repulsion. The spin is the excess of electrons with one spin over those with the other, or 2S. Where S² is well over S(S + 1), the determinant mixes several spin states, and its spin needn't be the true ground state's. Other methods' spins are given where their lowest configuration's differs. A dipole is positive if the second atom's end is. The next configuration's energy is over the lowest's, and is given only where one that was run lies within 1 eV. It has to differ in its numbers of σ, π, δ or φ electrons, or of doubly filled orbitals.", "values": [{"distance_Å": 0.35, "screening": 0.0842, "electrons": "39 σ, 45 π, 20 δ, 4 φ", "spin": 2, "S²": 2.0, "highest_filled_level_eV": -2.89, "dipole_D": 1.3, "next_configuration_eV": 0.14, "starts_tried": 12}, {"distance_Å": 0.4, "screening": 0.0654, "electrons": "38 σ, 46 π, 20 δ, 4 φ", "spin": 2, "S²": 2.01, "highest_filled_level_eV": -2.81, "dipole_D": -3.7, "next_configuration_eV": 0.07, "starts_tried": 13}, {"distance_Å": 0.45, "screening": 0.0518, "electrons": "39 σ, 45 π, 20 δ, 4 φ", "spin": 2, "S²": 2.0, "highest_filled_level_eV": -3.0, "dipole_D": -1.76, "next_configuration_eV": 0.36, "starts_tried": 13}, {"distance_Å": 0.5, "screening": 0.0414, "electrons": "40 σ, 44 π, 20 δ, 4 φ", "spin": 0, "S²": 0.0, "highest_filled_level_eV": -3.96, "dipole_D": -1.18, "starts_tried": 8}, {"distance_Å": 0.6, "screening": 0.026, "electrons": "40 σ, 44 π, 20 δ, 4 φ", "spin": 0, "S²": 0.0, "highest_filled_level_eV": -5.38, "dipole_D": -0.46, "starts_tried": 7}, {"distance_Å": 0.7, "screening": 0.0166, "electrons": "40 σ, 44 π, 20 δ, 4 φ", "spin": 0, "S²": 0.0, "highest_filled_level_eV": -5.26, "dipole_D": -0.17, "starts_tried": 7}, {"distance_Å": 0.8, "screening": 0.011, "electrons": "40 σ, 44 π, 20 δ, 4 φ", "spin": 0, "S²": 0.0, "highest_filled_level_eV": -5.2, "dipole_D": -0.02, "starts_tried": 7}, {"distance_Å": 0.9, "screening": 0.00748, "electrons": "40 σ, 44 π, 20 δ, 4 φ", "spin": 0, "S²": 0.0, "highest_filled_level_eV": -5.13, "dipole_D": 0.04, "starts_tried": 7}, {"distance_Å": 1.0, "screening": 0.00513, "electrons": "40 σ, 44 π, 20 δ, 4 φ", "spin": 0, "S²": 0.0, "highest_filled_level_eV": -5.05, "dipole_D": 0.11, "starts_tried": 8}, {"distance_Å": 1.1, "screening": 0.00352, "electrons": "40 σ, 44 π, 20 δ, 4 φ", "spin": 0, "S²": 0.0, "highest_filled_level_eV": -4.96, "dipole_D": 0.27, "starts_tried": 8}, {"distance_Å": 1.2, "screening": 0.0024, "electrons": "40 σ, 44 π, 20 δ, 4 φ", "spin": 0, "S²": 0.0, "highest_filled_level_eV": -4.8, "dipole_D": 0.38, "next_configuration_eV": 0.9, "starts_tried": 8}, {"distance_Å": 1.3, "screening": 0.00161, "electrons": "40 σ, 44 π, 20 δ, 4 φ", "spin": 0, "S²": 0.01, "highest_filled_level_eV": -4.59, "dipole_D": 0.21, "spin_in_other_methods": {"Hartree–Fock": 2}, "next_configuration_eV": 0.45, "starts_tried": 17}, {"distance_Å": 1.4, "screening": 0.00105, "electrons": "40 σ, 44 π, 20 δ, 4 φ", "spin": 0, "S²": 0.16, "highest_filled_level_eV": -4.56, "dipole_D": -0.05, "spin_in_other_methods": {"Hartree–Fock": 2}, "next_configuration_eV": 0.37, "starts_tried": 17}, {"distance_Å": 1.5, "screening": 0.000655, "electrons": "40 σ, 44 π, 20 δ, 4 φ", "spin": 0, "S²": 0.23, "highest_filled_level_eV": -4.33, "dipole_D": -0.09, "spin_in_other_methods": {"Hartree–Fock": 2}, "next_configuration_eV": 0.3, "starts_tried": 16}, {"distance_Å": 1.6, "screening": 0.000369, "electrons": "41 σ, 44 π, 19 δ, 4 φ", "spin": 2, "S²": 2.02, "highest_filled_level_eV": -4.98, "dipole_D": -0.35, "spin_in_other_methods": {"LDA": 0, "PBE0": 0, "ωB97M-V": 0, "MP2": 0, "CCSD(T)": 0}, "next_configuration_eV": 0.16, "starts_tried": 18}, {"distance_Å": 1.8, "screening": 1.47e-05, "electrons": "41 σ, 44 π, 19 δ, 4 φ", "spin": 2, "S²": 2.03, "highest_filled_level_eV": -5.19, "dipole_D": -0.2, "spin_in_other_methods": {"MP2": 0}, "next_configuration_eV": 0.8, "starts_tried": 18}, {"distance_Å": 2.0, "screening": -0.000146, "electrons": "41 σ, 44 π, 19 δ, 4 φ", "spin": 2, "S²": 2.03, "highest_filled_level_eV": -4.96, "dipole_D": 0.09, "starts_tried": 18}, {"distance_Å": 2.2, "screening": -0.000212, "electrons": "41 σ, 44 π, 19 δ, 4 φ", "spin": 2, "S²": 2.02, "highest_filled_level_eV": -4.94, "dipole_D": 0.46, "next_configuration_eV": 0.63, "starts_tried": 16}]}, "convergence_with_the_basis": [{"distance_Å": 0.5, "r²SCAN_eV": {"double_zeta": 2880.4, "triple_zeta": 2843.7, "quadruple_zeta": 2838.6}, "triple_over_quadruple_in_%": 0.2}, {"distance_Å": 0.9, "r²SCAN_eV": {"double_zeta": 289.8, "triple_zeta": 285.6, "quadruple_zeta": 284.0}, "triple_over_quadruple_in_%": 0.5}, {"distance_Å": 1.4, "r²SCAN_eV": {"double_zeta": 26.23, "triple_zeta": 25.78, "quadruple_zeta": 25.61}, "triple_over_quadruple_in_%": 0.7}, {"distance_Å": 1.6, "r²SCAN_eV": {"double_zeta": 8.059, "triple_zeta": 7.933, "quadruple_zeta": 7.879}, "triple_over_quadruple_in_%": 0.7}], "against_VASP": {"about": "How close VASP's PAW files can come. These are other runs than those above: r²SCAN without spin and with Fermi smearing of 0.3 eV, for the pair and its atoms, so that both codes treat spin and occupations alike. The values are free energies. VASP had its PBE-made files, a cubic box of 11 Å and the stated cutoff. Its error is against PySCF with all electrons, and includes those of its frozen cores, its overlapping spheres, its cutoff and its box, and that of PySCF's basis. The box's reached 3.5% in tests with Cs, at 3 eV. VASP's error is given as a percentage only where the all-electron repulsion is over 3 eV. A null is a run that didn't converge or finish, as VASP's may not where its spheres overlap far.", "values": [{"distance_Å": 1.0, "all_electrons_eV": 175.9, "VASP_eV": {"Ga and Ir at 400 eV": 67.62, "Ga_d and Ir at 400 eV": 115.7, "Ga_sv_GW and Ir_sv_GW at 900 eV": 220.7}, "error_in_%": {"Ga and Ir at 400 eV": -61.6, "Ga_d and Ir at 400 eV": -34.2, "Ga_sv_GW and Ir_sv_GW at 900 eV": 25.5}}, {"distance_Å": 1.1, "all_electrons_eV": 109.4, "VASP_eV": {"Ga and Ir at 400 eV": 46.56, "Ga_d and Ir at 400 eV": 72.41, "Ga_sv_GW and Ir_sv_GW at 900 eV": 128.3}, "error_in_%": {"Ga and Ir at 400 eV": -57.4, "Ga_d and Ir at 400 eV": -33.8, "Ga_sv_GW and Ir_sv_GW at 900 eV": 17.3}}, {"distance_Å": 1.2, "all_electrons_eV": 68.15, "VASP_eV": {"Ga and Ir at 400 eV": 31.47, "Ga_d and Ir at 400 eV": 45.56, "Ga_sv_GW and Ir_sv_GW at 900 eV": 75.12}, "error_in_%": {"Ga and Ir at 400 eV": -53.8, "Ga_d and Ir at 400 eV": -33.1, "Ga_sv_GW and Ir_sv_GW at 900 eV": 10.2}}, {"distance_Å": 1.3, "all_electrons_eV": 41.98, "VASP_eV": {"Ga and Ir at 400 eV": 20.74, "Ga_d and Ir at 400 eV": 28.72, "Ga_sv_GW and Ir_sv_GW at 900 eV": 44.3}, "error_in_%": {"Ga and Ir at 400 eV": -50.6, "Ga_d and Ir at 400 eV": -31.6, "Ga_sv_GW and Ir_sv_GW at 900 eV": 5.5}}, {"distance_Å": 1.4, "all_electrons_eV": 25.18, "VASP_eV": {"Ga and Ir at 400 eV": 13.09, "Ga_d and Ir at 400 eV": 17.85, "Ga_sv_GW and Ir_sv_GW at 900 eV": 25.93}, "error_in_%": {"Ga and Ir at 400 eV": -48.0, "Ga_d and Ir at 400 eV": -29.1, "Ga_sv_GW and Ir_sv_GW at 900 eV": 3.0}}, {"distance_Å": 1.5, "all_electrons_eV": 14.29, "VASP_eV": {"Ga and Ir at 400 eV": 7.587, "Ga_d and Ir at 400 eV": 10.54, "Ga_sv_GW and Ir_sv_GW at 900 eV": 14.56}, "error_in_%": {"Ga and Ir at 400 eV": -46.9, "Ga_d and Ir at 400 eV": -26.2, "Ga_sv_GW and Ir_sv_GW at 900 eV": 1.9}}, {"distance_Å": 1.6, "all_electrons_eV": 7.227, "VASP_eV": {"Ga and Ir at 400 eV": 3.623, "Ga_d and Ir at 400 eV": 5.489, "Ga_sv_GW and Ir_sv_GW at 900 eV": 7.344}, "error_in_%": {"Ga and Ir at 400 eV": -49.9, "Ga_d and Ir at 400 eV": -24.1, "Ga_sv_GW and Ir_sv_GW at 900 eV": 1.6}}, {"distance_Å": 1.8, "all_electrons_eV": -0.144, "VASP_eV": {"Ga and Ir at 400 eV": -1.101, "Ga_d and Ir at 400 eV": -0.371, "Ga_sv_GW and Ir_sv_GW at 900 eV": -0.127}}, {"distance_Å": 2.0, "all_electrons_eV": -2.878, "VASP_eV": {"Ga and Ir at 400 eV": -3.116, "Ga_d and Ir at 400 eV": -2.857, "Ga_sv_GW and Ir_sv_GW at 900 eV": -2.878}}, {"distance_Å": 2.2, "all_electrons_eV": -3.636, "VASP_eV": {"Ga and Ir at 400 eV": -3.704, "Ga_d and Ir at 400 eV": -3.613, "Ga_sv_GW and Ir_sv_GW at 900 eV": -3.634}}, {"distance_Å": 2.4, "all_electrons_eV": -3.614, "VASP_eV": {"Ga and Ir at 400 eV": -3.635, "Ga_d and Ir at 400 eV": -3.6, "Ga_sv_GW and Ir_sv_GW at 900 eV": -3.607}}]}, "notes_on_the_results": {"doubts": ["At 2.2 Å a coupled-cluster amplitude is over 0.25, so one determinant describes the pair poorly, and MP2 and CCSD(T) are less sure there."]}, "run_times": ["a free atom's levels in PySCF, in r²SCAN and then Hartree–Fock, to choose its frozen core, 2 runs (1 atoms): 3 to 10 s each on 16 vCPUs (AMD EPYC).", "all-electron runs of a free atom in PySCF: a search of its configurations in r²SCAN, and then LDA, PBE0, ωB97M-V, Hartree–Fock, MP2 and CCSD(T), 2 runs (1 atoms): 23 to 340 s each on 16 vCPUs (AMD EPYC).", "all-electron runs of the pair at each distance in PySCF: a search of its configurations in r²SCAN, and then LDA, PBE0, ωB97M-V, Hartree–Fock, MP2 and CCSD(T) (2 atoms): 5,245 s on 32 vCPUs (AMD EPYC).", "a search of the pair's configurations, in all-electron Hartree–Fock in PySCF (2 atoms): 4,115 s on 32 vCPUs (AMD EPYC).", "all-electron runs of a free atom in PySCF, from each high-spin filling of its s and d orbitals: r²SCAN, LDA, PBE0, ωB97M-V, Hartree–Fock, MP2 and CCSD(T) (1 atoms): 779 s on 16 vCPUs (AMD EPYC).", "all-electron r²SCAN single points without spin in PySCF, of the pair and its atoms (2 atoms): 290 s on 16 vCPUs (Intel Xeon)."]}